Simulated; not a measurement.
{"formula": "Co6OF11", "space_group": "P1", "property": "Bader charges", "method": {"name": "r²SCAN+U (U = 2.3 eV on Co), with Bader's analysis of the density", "program": "our DFT code", "known_error": "In our tests on over 100 crystals, our DFT code's and VASP's mean charges of an element differed by 0.01 e in the median, and by about 0.3 e at most, in perchlorates, where our DFT code's match a calculation with all the electrons."}, "notes": ["Sites are numbered by element in the order of the structure's list, and are given only where an element's atoms differ by 0.05 e or more.", "A Bader charge is not an oxidation state: in a salt it's usually smaller, and in an alloy it also counts how the atoms share the space.", "Our own script averages the atoms' charges, and gives any maximum of the density on a bond between two like atoms of a non-metal or metalloid to those atoms.", "The remaining notes are on the crystal's structure and ground state.", "In our tests on five chlorides and bromides, the gap in r²SCAN with a U was up to 1.5 eV too narrow. We have tested no fluoride, whose gap may be several eV too narrow.", "r²SCAN+U can choose the wrong magnetic order, or give one to a crystal that really has none."], "values": {"mean_charges_e": {"Co": 1.59, "O": -1.05, "F": -0.77}, "charges_of_unlike_sites_e": {"Co1": 1.56, "Co2": 1.56, "Co3": 1.79, "Co4": 1.55, "Co5": 1.55, "Co6": 1.56}, "mean_basin_volumes_Å3": {"Co": 9.0, "O": 13.2, "F": 12.7}}, "structure": {"cell": {"a": 4.659, "b": 5.642, "c": 7.865, "alpha": 87.69, "beta": 89.33, "gamma": 89.05}, "sites": [["Co", "1a", 0, 0, 0], ["Co", "1a", 0.0009, 0.3345, 0.6677], ["Co", "1a", 0.029, 0.6471, 0.3236], ["Co", "1a", 0.4855, 0.503, 0.0097], ["Co", "1a", 0.4949, 0.1737, 0.3315], ["Co", "1a", 0.5107, 0.8301, 0.6622], ["O", "1a", 0.2929, 0.4661, 0.2368], ["F", "1a", 0.1916, 0.6385, 0.5639], ["F", "1a", 0.196, 0.9586, 0.2349], ["F", "1a", 0.1977, 0.2958, 0.8977], ["F", "1a", 0.3056, 0.8001, 0.8964], ["F", "1a", 0.3124, 0.1317, 0.5656], ["F", "1a", 0.6932, 0.5335, 0.7737], ["F", "1a", 0.6953, 0.201, 0.1007], ["F", "1a", 0.7159, 0.8629, 0.4258], ["F", "1a", 0.8032, 0.702, 0.1055], ["F", "1a", 0.8006, 0.3778, 0.4361], ["F", "1a", 0.8082, 0.0337, 0.7655]], "relaxed_in": "r²SCAN+U (U = 2.3 eV on Co)", "starting_structure": "a calculated one from the Alexandria database"}, "ground_state": {"method": "r²SCAN+U", "program": "our DFT code", "energy_above_hull_meV_per_atom": 24, "magnetic_order": "ferrimagnetic", "kind_of_order_is_decided_in_this_method": false}, "run_times": {"this_property": ["Our DFT code, r²SCAN+U single point with Bader charges (18 atoms, 180 k-points, spin-polarised): 2.1 min on 16 vCPUs (AMD EPYC)."]}}